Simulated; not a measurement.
{"formula": "Na2MgGaF7", "space_group": "Imma", "property": "effective masses", "method": {"name": "r²SCAN without spin–orbit coupling or phonons, as the bare bands' conductivity masses, averaged over each edge's carriers at 300 K", "program": "The DFT code and BoltzTraP2 26.3.1", "known_error": "We have no test on bands as narrow as its holes', whose masses depend strongly on the functional, and whose real carriers often hop as small polarons, while in our tests the electrons' masses of 12 semiconductors were 8% off HSE06's."}, "notes": ["A carrier's mass is the harmonic mean over directions.", "The distance to the next band is the least at one k-point, among the states within 0.1 eV of the edge.", "Values are capped at 50 mₑ. A heavier mass is only rough, and the interpolation's noise can make it far too light.", "Coordinates of k are in the reciprocal axes of the conventional cell.", "The remaining notes are on the crystal's structure and ground state.", "The gap of a halide in r²SCAN is typically 25 to 35% too narrow, by our tests."], "values": {"electron_mass_mₑ": 0.58, "electron_masses_by_direction_mₑ": {"along b": 0.57, "along a": 0.58, "along c": 0.59}, "electron_density_of_states_mass_mₑ": 0.57, "effective_density_of_conduction_states_at_300_K_per_cm3": 1.1e+19, "conduction_bottom_at": "Γ", "distance_to_the_next_conduction_band_eV": 2.65, "hole_mass_mₑ": 5.8, "hole_masses_by_direction_mₑ": {"along a": 2.7, "along b": 8.3, "along c": "over 50"}, "hole_density_of_states_mass_mₑ": 9.3, "effective_density_of_valence_states_at_300_K_per_cm3": 7.1e+20, "valence_top_at": "near k = (0.53, 0, 0)", "distance_to_the_next_valence_band_eV": 0.0}, "structure": {"cell": {"a": 7.115, "b": 10.151, "c": 7.388}, "sites": [["Na", "4a", 0, 0, 0], ["Na", "4c", 0.25, 0.25, 0.25], ["Mg", "4d", 0.25, 0.25, 0.75], ["Ga", "4b", 0, 0, 0.5], ["F", "4e", 0, 0.25, 0.8503], ["F", "8h", 0, 0.0899, 0.272], ["F", "16j", 0.1952, 0.1153, 0.5663]], "relaxed_in": "r²SCAN", "starting_structure": "a calculated one from the Materials Project"}, "ground_state": {"method": "r²SCAN", "program": "dft", "energy_above_hull_meV_per_atom": 0, "magnetic_order": "none"}, "notes_on_the_results": {"notes": ["Holes, whose edge lies at a point near k = (0.53, 0, 0): 2.66 mₑ along a, 8.26 along b and 62 along c, with a harmonic mean of 5.85. Their density-of-states mass, with all bands and valleys, is 9.27 mₑ. At the edge's own wavevector, the next band lies 0.16 eV lower. Among the states within 0.1 eV of the edge, that vertical distance falls to zero."]}, "run_times": {"this_property": ["r²SCAN single point with band energies, 5 runs (22 atoms, 45 k-points): from 7 s (bands at 38 k-points) to 33 s (bands at 228 k-points) on 16 vCPUs, summing to 98 s.", "BoltzTraP2, band interpolation and Boltzmann transport (22 atoms, 11 bands, 336 irreducible k-points): 7 s on 4 vCPUs (AMD EPYC).", "Together these used 27 vCPU-minutes."]}}